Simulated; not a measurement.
{"formula": "Rh3Ir2Cu", "space_group": "P4/mmm", "property": "Bader charges", "method": {"name": "r²SCAN, with Bader's analysis of the density", "program": "our DFT code", "known_error": "In our tests on over 100 crystals, our DFT code's and VASP's mean charges of an element differed by 0.01 e in the median, and by about 0.3 e at most, in perchlorates, where our DFT code's match a calculation with all the electrons."}, "notes": ["Sites are numbered by element in the order of the structure's list, and are given only where an element's atoms differ by 0.05 e or more.", "A Bader charge is not an oxidation state: in a salt it's usually smaller, and in an alloy it also counts how the atoms share the space.", "Our own script averages the atoms' charges, and gives any maximum of the density on a bond between two like atoms of a non-metal or metalloid to those atoms.", "Electrons between the atoms, as in an electride, count as an atom's unless the density has a maximum there.", "The values leave out spin–orbit coupling."], "structure": {"cell": {"a": 2.701, "c": 11.152}, "sites": [["Rh", "1a", 0, 0, 0], ["Rh", "2g", 0, 0, 0.3385], ["Ir", "2h", 0.5, 0.5, 0.1731], ["Cu", "1d", 0.5, 0.5, 0.5]], "relaxed_in": "r²SCAN", "starting_structure": "a calculated one from the Alexandria database"}, "values": {"mean_charges_e": {"Rh": 0.0, "Ir": -0.08, "Cu": 0.16}, "charges_of_unlike_sites_e": {"Rh1": 0.1, "Rh2": -0.05}, "mean_basin_volumes_Å3": {"Rh": 13.7, "Ir": 14.7, "Cu": 10.9}}, "ground_state": {"method": "r²SCAN", "program": "our DFT code", "energy_above_hull_meV_per_atom": 31, "magnetic_order": "none"}, "run_times": {"this_property": ["Our DFT code, r²SCAN single point with Bader charges (6 atoms, 1,014 k-points): 18 s on 4 vCPUs (AMD EPYC)."]}}